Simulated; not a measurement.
{"formula": "Ag3Rh2NpS6", "space_group": "C2/m", "property": "relaxed structure and formation energy", "method": {"name": "r²SCAN", "program": "dft", "known_error": "On compounds of Pa to Cm in our tests, with or without rVV10, it missed over 50 measured formation enthalpies by 0.07 to 0.08 eV per atom and 147 volumes by 2.2% on average."}, "notes": ["The values with spin–orbit coupling rest on a further run, with no atom moved and the spins started along c. All the others leave it out. With Pa to Cm we haven't tested the coupling's effect on the formation energy against measurement, and it can differ much between functionals and between programs.", "The hull is built from a list of measured and predicted phases of these elements, in the same method. Most of those were relaxed by a learned potential and then loosely by DFT, which in a few left the potential's cell as it was.", "In our tests the cohesive energies of 22 transition metals missed by 0.4 eV per atom on average, and a compound carries its elements' errors in proportion.", "In our tests the cohesive energies of Th to Cm missed by up to 1 eV per atom.", "A label such as Ag1 counts that element's sites, in the structure's order.", "The formation energy is relative to fcc Ag, fcc Rh, α-Np and orthorhombic S₈.", "Our list of phases has no other structure of this formula, so none was compared.", "A partly filled 5f shell has several states in r²SCAN, and a calculation can end in one that is up to 0.1 eV per atom above the lowest, with another gap and another ranking of the magnetic orders.", "The moments on neptunium are the spins alone, without the orbital moment, which opposes the spin and is usually as large or larger. The real moments on neptunium, and their order, may be quite different, or they may vanish.", "Neptunium has no stable isotope, so this crystal is radioactive.", "Its band edges weren't searched for again with spin–orbit coupling, so its gap with that may be too wide. Its two gaps alone don't show whether spin–orbit coupling has inverted the bands.", "r²SCAN can choose the wrong magnetic order, or give one to a crystal that really has none."], "structure": {"cell": {"a": 6.201, "b": 10.724, "c": 6.841, "beta": 105.2}, "sites": [["Ag", "2a", 0, 0, 0], ["Ag", "4g", 0, 0.3508, 0], ["Rh", "4h", 0, 0.1669, 0.5], ["Np", "2d", 0, 0.5, 0.5], ["S", "4i", 0.1862, 0, 0.7176], ["S", "8j", 0.2505, 0.3101, 0.7171]], "relaxed_in": "r²SCAN", "before_relaxation": {"source": "a calculated one from the Alexandria database", "space_group": "C2/m", "cell": {"a": 6.161, "b": 10.65, "c": 6.883, "beta": 102.63}, "sites": [["Ag", "2a", 0, 0, 0], ["Ag", "4g", 0, 0.3595, 0], ["Rh", "4h", 0, 0.167, 0.5], ["Np", "2d", 0, 0.5, 0.5], ["S", "4i", 0.1804, 0, 0.711], ["S", "8j", 0.2363, 0.3139, 0.7152]]}}, "values": {"formation_energy_eV_per_atom": -0.738, "energy_above_hull_meV_per_atom": 51, "cohesive_energy_eV_per_atom": 4.2, "band_gap_eV": 0.15, "gap_is_direct": false, "least_direct_gap_eV": 0.31, "density_g_per_cm3": 7.25, "volume_Å3_per_atom": 18.29, "magnetic_order": "antiferromagnetic", "kind_of_order_is_decided_in_this_method": true, "net_moment_μB_per_formula_unit": 0.0, "formation_energy_with_spin_orbit_eV_per_atom": -0.723, "band_gap_with_spin_orbit_eV": 0.07, "dimensions_of_bonding": 3, "is_polar": false, "nearest_neighbours_Å": {"Rh–S": 2.4, "Ag–S": 2.5, "Np–S": 2.74}, "neighbours": {"Ag1": "6 S (2 at 2.50 and 4 at 2.95 Å, the nearest two 180° apart) [AgS₆ octahedron, uneven bonds, angles 76 to 104°]", "Ag2": "6 S (2 at 2.75, 2 at 2.82 and 2 at 2.85 Å) and 1 Ag at 3.20 Å [AgS₆ octahedron, angles 74 to 112°]", "Rh": "6 S (2 at 2.40 and 4 at 2.42 Å) [RhS₆ octahedron, angles 84 to 101°]", "Np": "6 S (2 at 2.74 and 4 at 2.75 Å) [NpS₆ octahedron, angles 84 to 96°]", "S1": "2 Rh at 2.42 Å, 3 Ag (1 at 2.50 and 2 at 2.85 Å) and 1 Np at 2.74 Å", "S2": "2 Rh at 2.40 and 2.42 Å (96° apart), 3 Ag (1 at 2.75, 1 at 2.82 and 1 at 2.95 Å) and 1 Np at 2.75 Å"}, "shortest_distances_of_other_pairs_Å": {"Rh–Np": 3.57, "Rh–Rh": 3.58, "Ag–Np": 3.78, "Ag–Rh": 3.86}, "lowest_mixture_of_other_formulas": [{"formula": "AgRhS2", "space_group": "P2_1/m", "share_of_atoms": 0.667, "formation_energy_eV_per_atom": -0.466, "structure_is_from": "OQMD"}, {"formula": "Np3S5", "space_group": "Pnma", "share_of_atoms": 0.222, "formation_energy_eV_per_atom": -2.105, "structure_is_from": "the Materials Project"}, {"formula": "Ag2S", "space_group": "Cmcm", "share_of_atoms": 0.083, "formation_energy_eV_per_atom": -0.125, "structure_is_from": "the Materials Project"}, {"formula": "Ag", "share_of_atoms": 0.028}], "energy_above_that_mixture_meV_per_atom": 51}, "notes_on_the_results": {"notes": ["DFT reaches this structure both by itself and after a learned potential has taken the relaxation's first steps. No distortion of lower symmetry was looked for, except any that an order of spins or orbitals brings, so the crystal may be unstable against one.", "Through its 6 S, each Ag shares edges with 6 Ag, 4 Rh and 2 Np, and corners with 4 Rh and 2 Np. Through its 6 S, Rh shares edges with 6 Ag, 3 Rh and 3 Np, and corners with 6 Ag. Through its 6 S, Np shares edges with 6 Ag and 6 Rh, and corners with 6 Ag.", "Its gap is called direct or indirect in the zone of the magnetic cell, which is twice as large as the crystal's primitive cell and folds its bands. r²SCAN puts the filled 5f levels of neptunium too high and the empty ones too low, so the real gap may be much wider than r²SCAN's.", "A run with spin–orbit coupling can settle in several states, so it was started both afresh and from the saved density of a run without the coupling. The start from the density gives the values with the coupling, since it ended 97 meV per Np atom below the fresh start, which had a gap of 0.23 eV. These starts can't rule out a still lower state. Each run that read the density was on the DFT code, and its time includes a repeat of the run that saved it."]}, "run_times": {"relaxation_and_ground_state": ["The learned potential PET-OMat, first guess at the structure, which DFT may not use (12 atoms): 17 s on 4 vCPUs (AMD EPYC).", "r²SCAN single point, 2 runs (12 atoms, 45 k-points, spin-polarised): 5.2 to 5.8 min each on 4 vCPUs (Intel Xeon).", "r²SCAN single point, 11 runs (spin-polarised): from 28 s (12 atoms, 180 k-points, light settings) to 5.9 min (24 atoms, 224 k-points) on 16 vCPUs (Intel Xeon), summing to 24 min.", "r²SCAN relaxation, 3 runs (12 atoms, spin-polarised): from 98 s (180 k-points, 2 steps) to 14 min (180 k-points, 24 steps) on 16 vCPUs (Intel Xeon), summing to 17 min.", "r²SCAN single point with band energies, 4 runs (24 atoms, spin-polarised): from 40 s (32 k-points, bands at 12 k-points) to 7.2 min (224 k-points, bands at 10 k-points) on 16 vCPUs (Intel Xeon), summing to 15 min.", "r²SCAN+SOC single point with band energies, 2 runs (24 atoms, 32 k-points, bands at 12 k-points): 8.0 to 12 min each on 16 vCPUs (Intel Xeon).", "Together these used 21 vCPU-hours."]}}